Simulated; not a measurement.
{"material": "In₂Se₃-oct on GaSe", "family": "stacked monolayers of unlike semiconductors", "design": {"first": "GaSe", "second": "In2Se3-oct"}, "what": "The band offsets of one monolayer on another. The barrier for an electron is the second sheet's conduction edge less the first's, and for a hole the first's valence edge less the second's. Where a sheet's two faces are of different elements, the one named last faces the other sheet. A polar sheet's free structure may be given either way up. No sheet's stability was tested. Structures are Cartesian, in Å.", "method": "Each free sheet is relaxed in r²SCAN+rVV10 within its structure type, after a rough relaxation in PBEsol. Its band edges against the vacuum are HSE06's, with r²SCAN's shift by spin–orbit coupling. A slightly strained common cell, relaxed in r²SCAN+rVV10, adds the dipole that joining makes. It stands for a twisted or incommensurate stack, on which the spacing and binding depend. The sheets' mixing of states and screening of each other are left out, as are excitons, and an alloy is one ordered cell. All is in VASP, without spin polarisation.", "check_against_measurements": {"summary": "No barrier for electrons was scored against a measurement in this family. Five between dichalcogenides of Mo, W or Pt were missed by 0.07 eV on average (Baranowski 2017, Li 2021, Catanzaro 2023, Zhao 2024, Zhang 2025). The one that was found for another sheet, from MoS₂ into BN, is converted from two measurements for holes that disagree (Xing 2020, Huberich 2026), and the calculation is 1.3 eV under their mean. The barrier for holes failed its check, mostly through doubtful measurements that it missed by up to 2.8 eV, as from WSe₂ into SnS₂ (Zribi 2019). It was 0.4 to 0.5 eV too small into BN from three dichalcogenides (Ulstrup 2019, Sushko 2020, Magorrian 2022), and 0.4 too large from MoSe₂ into PbI₂ (Xiao 2020). From WS₂ into GaS it is 0.97 eV, against 0.58 for stoichiometric GaS and 0.92 for a sulphur-poor film (Lu 2021). The least change below is a guess from those misses. No binding energy was checked.", "properties": {"barrier for electrons": {"bar": "unchecked", "least_change_taken_as_resolved": "0.6 eV"}}, "failed": {"barrier for holes": "an error in a change of 1.12 eV, against a bar of 0.35 and 1.07 for predicting no change, mostly through three doubtful measurements among nine"}}, "caution": "Some of these results are doubtful; see the notes after them.", "first": {"name": "GaSe", "formula": "GaSe", "structure_type": "like GaSe, with pairs of bonded cations", "edges_against_the_facing_vacuum_eV": {"r2SCAN": {"valence": -6.069, "conduction": -3.491}, "HSE06": {"valence": -6.356, "conduction": -3.353}, "HSE06_with_spin_orbit_shift": {"valence": -6.333, "conduction": -3.35}}, "edges_in_this_cell's_zone": ["0.28 Å⁻¹ from Γ", "Γ"], "gap_eV": 2.983, "least_direct_gap_eV": 3.05, "vacuum_rise_from_far_to_facing_side_eV": 0.0, "before_relaxing": {"symbols": ["Se", "Ga", "Ga", "Se"], "cell": [[3.7268, 0.0, 0.0], [-1.8634, 3.227503, 0.0], [0.0, 0.0, 18.655148]], "positions": [[0.0, 2.151669, 7.0], [0.0, 0.0, 8.107574], [0.0, 0.0, 10.547574], [0.0, 2.151669, 11.655148]]}, "relaxed": {"symbols": ["Se", "Ga", "Ga", "Se"], "cell": [[3.751026, 0.0, 0.0], [-1.875513, 3.248484, 0.0], [0.0, 0.0, 18.760122]], "positions": [[-0.0, 2.165656, 7.0], [-0.0, 0.0, 8.164081], [-0.0, 0.0, 10.596041], [-0.0, 2.165656, 11.760122]]}}, "second": {"name": "In2Se3-oct", "formula": "In2Se3", "structure_type": "the polar α form, whose octahedral In is nearer the other sheet for oct, and whose tetrahedral In for tet", "edges_against_the_facing_vacuum_eV": {"r2SCAN": {"valence": -6.705, "conduction": -5.499}, "HSE06": {"valence": -6.989, "conduction": -5.432}, "HSE06_with_spin_orbit_shift": {"valence": -6.934, "conduction": -5.43}}, "edges_in_this_cell's_zone": ["Γ", "Γ"], "gap_eV": 1.504, "least_direct_gap_eV": 1.504, "vacuum_rise_from_far_to_facing_side_eV": 1.433, "before_relaxing": {"symbols": ["Se", "In", "Se", "In", "Se"], "cell": [[4.0348, 0.0, 0.0], [-2.0174, 3.494239, 0.0], [0.0, 0.0, 20.217328]], "positions": [[0.0, 0.0, 7.0], [0.0, 2.329493, 8.199109], [0.0, 2.329493, 10.819109], [2.0174, 1.164746, 12.018218], [0.0, 0.0, 13.217328]]}, "relaxed": {"symbols": ["Se", "In", "Se", "In", "Se"], "cell": [[4.032916, 0.0, 0.0], [-2.016458, 3.492607, 0.0], [0.0, 0.0, 20.744168]], "positions": [[0.0, 0.0, 7.0], [-0.0, 2.328405, 8.237844], [-0.0, 2.328405, 10.748834], [2.016458, 1.164202, 12.42927], [0.0, 0.0, 13.744168]]}}, "alignment": "type II, with electrons in In₂Se₃-oct and holes in GaSe, 1.06 eV apart", "barriers_from_first_into_second_eV": {"electron": -1.919, "hole": 0.44}, "stack": {"principal_strains": [[0.0166, 0.0166], [-0.0158, -0.0158]], "spacing_A": 3.502, "rigid_binding_meV_per_A2": 12.5, "rise_of_second_sheet_by_the_dipole_eV": 0.161, "before_relaxing": {"symbols": ["Se", "Ga", "Ga", "Se", "Se", "Ga", "Ga", "Se", "Se", "Ga", "Ga", "Se", "Se", "Ga", "Ga", "Se", "Se", "Ga", "Ga", "Se", "Se", "Ga", "Ga", "Se", "Se", "Ga", "Ga", "Se", "Se", "Ga", "Ga", "Se", "Se", "Ga", "Ga", "Se", "Se", "Ga", "Ga", "Se", "Se", "Ga", "Ga", "Se", "Se", "Ga", "Ga", "Se", "Se", "Ga", "Ga", "Se", "Se", "In", "Se", "In", "Se", "Se", "In", "Se", "In", "Se", "Se", "In", "Se", "In", "Se", "Se", "In", "Se", "In", "Se", "Se", "In", "Se", "In", "Se", "Se", "In", "Se", "In", "Se", "Se", "In", "Se", "In", "Se", "Se", "In", "Se", "In", "Se", "Se", "In", "Se", "In", "Se", "Se", "In", "Se", "In", "Se", "Se", "In", "Se", "In", "Se", "Se", "In", "Se", "In", "Se"], "cell": [[13.749281, 0.0, 0.0], [-6.87464, 11.907226, 0.0], [0.0, 0.0, 28.78029]], "positions": [[-1.586455, 9.464718, 7.0], [-3.17291, 10.991286, 8.164081], [-3.17291, 10.991286, 10.596041], [-1.586455, 9.464718, 11.760122], [2.115275, 8.548778, 7.0], [0.528819, 10.075345, 8.164081], [0.528819, 10.075345, 10.596041], [2.115275, 8.548778, 11.760122], [5.817004, 7.632837, 7.0], [4.230549, 9.159405, 8.164081], [4.230549, 9.159405, 10.596041], [5.817004, 7.632837, 11.760122], [9.518734, 6.716897, 7.0], [7.932278, 8.243464, 8.164081], [7.932278, 8.243464, 10.596041], [9.518734, 6.716897, 11.760122], [-0.528818, 5.800956, 7.0], [-2.115274, 7.327524, 8.164081], [-2.115274, 7.327524, 10.596041], [-0.528818, 5.800956, 11.760122], [3.172911, 4.885016, 7.0], [1.586456, 6.411583, 8.164081], [1.586456, 6.411583, 10.596041], [3.172911, 4.885016, 11.760122], [6.874641, 3.969075, 7.0], [5.288185, 5.495643, 8.164081], [5.288185, 5.495643, 10.596041], [6.874641, 3.969075, 11.760122], [10.57637, 3.053135, 7.0], [8.989915, 4.579702, 8.164081], [8.989915, 4.579702, 10.596041], [10.57637, 3.053135, 11.760122], [0.528819, 2.137194, 7.0], [-1.057637, 3.663762, 8.164081], [-1.057637, 3.663762, 10.596041], [0.528819, 2.137194, 11.760122], [4.230548, 1.221254, 7.0], [2.644093, 2.747821, 8.164081], [2.644093, 2.747821, 10.596041], [4.230548, 1.221254, 11.760122], [7.932278, 0.305313, 7.0], [6.345822, 1.831881, 8.164081], [6.345822, 1.831881, 10.596041], [7.932278, 0.305313, 11.760122], [4.759367, 11.296599, 7.0], [10.047552, 0.91594, 8.164081], [10.047552, 0.91594, 10.596041], [4.759367, 11.296599, 11.760122], [-5.288185, 10.380659, 7.0], [0.0, 0.0, 8.164081], [0.0, 0.0, 10.596041], [-5.288185, 10.380659, 11.760122], [3.747321, 10.092689, 21.78029], [4.893094, 8.108151, 20.542446], [4.893094, 8.108151, 18.031456], [2.601547, 8.108151, 16.35102], [3.747321, 10.092689, 15.036122], [7.184641, 8.108151, 21.78029], [8.330415, 6.123613, 20.542446], [8.330415, 6.123613, 18.031456], [6.038867, 6.123613, 16.35102], [7.184641, 8.108151, 15.036122], [-3.12732, 10.092689, 21.78029], [-1.981546, 8.108151, 20.542446], [-1.981546, 8.108151, 18.031456], [-4.273093, 8.108151, 16.35102], [-3.12732, 10.092689, 15.036122], [0.31, 8.108151, 21.78029], [1.455774, 6.123613, 20.542446], [1.455774, 6.123613, 18.031456], [-0.835773, 6.123613, 16.35102], [0.31, 8.108151, 15.036122], [3.747321, 6.123613, 21.78029], [4.893094, 4.139075, 20.542446], [4.893094, 4.139075, 18.031456], [2.601547, 4.139076, 16.35102], [3.747321, 6.123613, 15.036122], [7.184641, 4.139075, 21.78029], [8.330414, 2.154537, 20.542446], [8.330414, 2.154537, 18.031456], [6.038867, 2.154538, 16.35102], [7.184641, 4.139075, 15.036122], [10.621961, 2.154538, 21.78029], [11.767735, 0.17, 20.542446], [11.767735, 0.17, 18.031456], [9.476187, 0.17, 16.35102], [10.621961, 2.154538, 15.036122], [-3.12732, 6.123613, 21.78029], [-1.981546, 4.139075, 20.542446], [-1.981546, 4.139075, 18.031456], [9.476188, 4.139076, 16.35102], [-3.12732, 6.123613, 15.036122], [0.31, 4.139075, 21.78029], [1.455774, 2.154537, 20.542446], [1.455774, 2.154537, 18.031456], [-0.835773, 2.154538, 16.35102], [0.31, 4.139075, 15.036122], [3.74732, 2.154538, 21.78029], [4.893094, 0.17, 20.542446], [4.893094, 0.17, 18.031456], [2.601547, 0.17, 16.35102], [3.74732, 2.154538, 15.036122], [7.184641, 0.17, 21.78029], [1.455774, 10.092688, 20.542446], [1.455774, 10.092688, 18.031456], [-0.835773, 10.092689, 16.35102], [7.184641, 0.17, 15.036122], [0.31, 0.17, 21.78029], [-5.418866, 10.092688, 20.542446], [-5.418866, 10.092688, 18.031456], [6.038868, 10.092689, 16.35102], [0.31, 0.17, 15.036122]]}, "relaxed": {"symbols": ["Se", "Ga", "Ga", "Se", "Se", "Ga", "Ga", "Se", "Se", "Ga", "Ga", "Se", "Se", "Ga", "Ga", "Se", "Se", "Ga", "Ga", "Se", "Se", "Ga", "Ga", "Se", "Se", "Ga", "Ga", "Se", "Se", "Ga", "Ga", "Se", "Se", "Ga", "Ga", "Se", "Se", "Ga", "Ga", "Se", "Se", "Ga", "Ga", "Se", "Se", "Ga", "Ga", "Se", "Se", "Ga", "Ga", "Se", "Se", "In", "Se", "In", "Se", "Se", "In", "Se", "In", "Se", "Se", "In", "Se", "In", "Se", "Se", "In", "Se", "In", "Se", "Se", "In", "Se", "In", "Se", "Se", "In", "Se", "In", "Se", "Se", "In", "Se", "In", "Se", "Se", "In", "Se", "In", "Se", "Se", "In", "Se", "In", "Se", "Se", "In", "Se", "In", "Se", "Se", "In", "Se", "In", "Se", "Se", "In", "Se", "In", "Se"], "cell": [[13.749281, 0.0, 0.0], [-6.87464, 11.907226, 0.0], [0.0, 0.0, 29.029097]], "positions": [[-1.586322, 9.467342, 7.014083], [-3.182337, 10.993705, 8.141909], [-3.182113, 10.987473, 10.577078], [-1.581287, 9.466777, 11.706531], [2.12124, 8.549176, 7.014255], [0.537243, 10.084293, 8.142473], [0.538801, 10.078571, 10.574283], [2.124591, 8.550228, 11.710059], [5.817903, 7.632901, 7.003902], [4.240839, 9.167344, 8.142574], [4.238565, 9.168611, 10.579842], [5.809947, 7.629633, 11.710336], [9.512872, 6.71966, 7.005054], [7.928525, 8.251668, 8.141758], [7.925799, 8.25384, 10.578094], [9.502989, 6.72312, 11.703952], [-0.528206, 5.798831, 7.014483], [-2.125496, 7.328485, 8.14392], [-2.123031, 7.327975, 10.577972], [-0.530844, 5.801943, 11.711409], [3.176651, 4.878582, 7.006154], [1.593173, 6.402662, 8.144458], [1.591051, 6.40355, 10.579953], [3.173672, 4.868851, 11.707613], [6.87527, 3.969768, 7.002563], [5.291126, 5.496082, 8.138925], [5.284306, 5.49787, 10.570253], [6.870055, 3.965442, 11.678934], [10.578447, 3.055417, 7.004649], [8.988526, 4.580187, 8.13755], [8.989049, 4.585728, 10.566389], [10.576067, 3.06679, 11.69249], [0.530445, 2.134048, 7.000797], [-1.053243, 3.653968, 8.141916], [-1.048582, 3.658008, 10.577611], [0.530801, 2.133441, 11.721169], [4.231799, 1.220394, 7.004078], [2.641308, 2.740437, 8.141335], [2.639917, 2.738817, 10.577035], [4.239249, 1.209851, 11.697876], [7.940088, 0.310631, 7.005161], [6.346732, 1.833708, 8.136597], [6.346763, 1.828909, 10.564118], [7.949615, 0.314407, 11.687147], [4.765464, 11.298628, 7.000147], [10.059358, 0.916326, 8.139147], [10.06412, 0.917293, 10.571733], [4.769418, 11.30552, 11.717715], [-5.289796, 10.382345, 7.0], [0.002124, 9.5e-05, 8.141817], [0.003669, 0.000805, 10.581073], [-5.290266, 10.381655, 11.723685], [3.746084, 10.091957, 22.027766], [4.891851, 8.108613, 20.752943], [4.891968, 8.109236, 18.244489], [2.596172, 8.108988, 16.544385], [3.742325, 10.08683, 15.200296], [7.183944, 8.108318, 22.02854], [8.328053, 6.124158, 20.753831], [8.329718, 6.124742, 18.247175], [6.036526, 6.131209, 16.554278], [7.195033, 8.110194, 15.20192], [-3.128616, 10.091901, 22.028091], [-1.985033, 8.108592, 20.752701], [-1.983035, 8.107356, 18.243158], [-4.273117, 8.107929, 16.546633], [-3.131797, 10.097195, 15.198862], [0.308873, 8.107447, 22.026008], [1.453491, 6.123225, 20.752305], [1.454686, 6.123468, 18.242034], [-0.833861, 6.121762, 16.543527], [0.305829, 8.107315, 15.195604], [3.746069, 6.124277, 22.026791], [4.890738, 4.139061, 20.753931], [4.890992, 4.139549, 18.24729], [2.597424, 4.144497, 16.548156], [3.752748, 6.132538, 15.204133], [7.183991, 4.139136, 22.027877], [8.327765, 2.154128, 20.754616], [8.329958, 2.153186, 18.249208], [6.032806, 2.155161, 16.561919], [7.191868, 4.142298, 15.231638], [10.621675, 2.153469, 22.027921], [11.766288, 0.16842, 20.753558], [11.768331, 0.168495, 18.245902], [9.47339, 0.163347, 16.555112], [10.619599, 2.139666, 15.217605], [-3.127225, 6.123047, 22.027168], [-1.983912, 4.137309, 20.753186], [-1.980744, 4.138112, 18.244907], [9.481667, 4.137353, 16.55982], [-3.117829, 6.116915, 15.206479], [0.309474, 4.138933, 22.026787], [1.452816, 2.1532, 20.753045], [1.45458, 2.153216, 18.244665], [-0.832635, 2.151755, 16.547018], [0.310924, 4.137625, 15.197251], [3.745746, 2.154809, 22.027969], [4.889159, 0.17023, 20.754191], [4.890096, 0.168216, 18.246975], [2.596492, 0.169472, 16.546415], [3.741417, 2.167756, 15.212893], [7.182945, 0.168877, 22.027631], [1.453413, 10.092947, 20.752985], [1.454528, 10.091165, 18.244432], [-0.843085, 10.086611, 16.548276], [7.169763, 0.168967, 15.221698], [0.309197, 0.169638, 22.029097], [-5.421829, 10.093004, 20.753251], [-5.420538, 10.09245, 18.244828], [6.036533, 10.093048, 16.544313], [0.306972, 0.168118, 15.195093]]}}, "notes_on_the_results": {"warnings": ["One barrier is too near zero for this method to settle the type of alignment."]}, "run_times": ["r²SCAN+rVV10 relaxation of a free sheet in VASP, on 9×9 k-points (4 atoms): 320 s on 16 vCPUs (AMD EPYC).", "r²SCAN and HSE06 bands of a free sheet in VASP, on 12×12 k-points, 2 runs (4 to 5 atoms): 232 to 525 s each on 16 vCPUs (AMD EPYC, Intel Xeon).", "r²SCAN bands of a free sheet with spin–orbit coupling in VASP, on 24×24 k-points, 2 runs (4 to 5 atoms): 278 to 746 s each on 16 vCPUs (AMD EPYC).", "r²SCAN+rVV10 relaxation of a free sheet in VASP, on 8×8 k-points (5 atoms): 721 s on 16 vCPUs (AMD EPYC).", "r²SCAN+rVV10 search for the stack's spacing in VASP, on 2×2 k-points (112 atoms): 4,562 s on 60 vCPUs (AMD EPYC).", "r²SCAN+rVV10 relaxation of the stack in VASP, on 2×2 k-points (112 atoms): 6,051 s on 60 vCPUs (AMD EPYC).", "r²SCAN+rVV10 energy and dipole of the stack in VASP, on 2×2 k-points (112 atoms): 2,161 s on 60 vCPUs (AMD EPYC).", "r²SCAN+rVV10 energy and dipole of the stack's lower sheet in VASP, on 2×2 k-points (52 atoms): 1,043 s on 60 vCPUs (AMD EPYC).", "r²SCAN+rVV10 energy and dipole of the stack's upper sheet in VASP, on 2×2 k-points (60 atoms): 1,027 s on 60 vCPUs (AMD EPYC)."]}